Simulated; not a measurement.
{"formula": "Sr4Pd3Si", "space_group": "Pmm2", "property": "orbital make-up of the electronic states", "method": {"name": "r²SCAN, with Löwdin's projections of the states", "program": "our DFT code", "known_error": "In our tests on 61 crystals, our DFT code and VASP agreed within 0.05 eV on a centre and 1 point on a share nine times in ten, but another choice of orbitals often changes a share by 10 to 60% of itself, and typically moves a centre by 0.1 eV, or by 0.3 for an early metal's d and 0.7 for a metal's p."}, "notes": ["Our DFT code projects the states on free atoms' orbitals, made orthogonal by Löwdin's method, and our own script averages over energy, so counts and shares are approximate.", "A shell's centre is the mean energy of the middle 80% of its filled states, over all its element's atoms, and its marks are the means around their 10% and 90% points. Its count includes its share of the bonds, so a formally empty shell has one too.", "Energies are from the Fermi level, and states are counted down to −12 eV, or −17 for Si 3p. A shell may have gaps between its marks, so its centre is a mean and needn't be a level. Weight in a distant band can pull a mark far out, and the centre too.", "Densities of states are of both spins, and are converged to about 5%, except beside narrow peaks and in dips. Those at the Fermi level are averaged over about 0.1 eV, so beside a steep edge they take in its tail.", "The rest of the states lies in shells that aren't named, such as most elements' outer s, or in no orbital, as between the atoms. Most metals' empty p shells aren't projected on, so their neighbours' counts and shares take in part of that weight.", "The empty d shell of Sr is projected on for the shares, and not for the counts.", "The d shell of Sr is wide enough to take in part of the neighbours' states, so its weight at the Fermi level can be too high."], "structure": {"cell": {"a": 4.417, "b": 4.512, "c": 11.357}, "sites": [["Sr", "1a", 0, 0, 0], ["Sr", "1b", 0, 0.5, 0.49], ["Sr", "1c", 0.5, 0, 0.7103], ["Sr", "1d", 0.5, 0.5, 0.218], ["Pd", "1a", 0, 0, 0.2834], ["Pd", "1b", 0, 0.5, 0.8145], ["Pd", "1c", 0.5, 0, 0.4281], ["Si", "1d", 0.5, 0.5, 0.9021]], "relaxed_in": "r²SCAN", "starting_structure": "a calculated one from the Alexandria database"}, "values": {"filled_shells": {"Pd 4d": {"electrons_per_atom": 9.6, "centre_eV": -2.7, "lower_mark_eV": -3.6, "upper_mark_eV": -1.6}, "Si 3p": {"electrons_per_atom": 3.7, "centre_eV": -1.92, "lower_mark_eV": -4.1, "upper_mark_eV": -0.3}}, "states_at_the_fermi_level_per_eV_per_atom": 0.45, "mean_states_per_eV_per_atom_in_ranges_from_the_fermi_level": {"−1.5 to 0 eV": 0.6, "−0.3 to 0 eV": 0.49, "0 to 0.3 eV": 0.5, "0 to 1.5 eV": 0.57}, "shares_at_the_fermi_level_percent": {"Sr 4d": 39, "Si 3p": 26, "Pd 4d": 13, "the rest": 23}, "states_at_the_fermi_level_per_eV_per_atom_of_its_element": {"Sr 4d": 0.35, "Pd 4d": 0.15, "Si 3p": 0.92}}, "ground_state": {"method": "r²SCAN", "program": "our DFT code", "energy_above_hull_meV_per_atom": 56, "magnetic_order": "none"}, "notes_on_the_results": {"notes": ["Within 1.5 eV of the Fermi level the density of states, per eV and atom and averaged over about 0.1 eV, is highest (1.19) at −1.40 eV. Within 1.5 eV of the Fermi level it is lowest (0.33) at +0.35 eV."]}, "run_times": {"this_property": ["Our DFT code, r²SCAN single point with density of states, 2 runs (8 atoms, 192 k-points, 1,350-point k-mesh for the density of states): 27 to 38 s each on 16 vCPUs (AMD EPYC).", "Of these, the runs added for the analysis of the shells (methods run: r²SCAN) used 7.2 vCPU-minutes.", "Of these, the runs added for the analysis of the Fermi level (methods run: r²SCAN) used 10 vCPU-minutes.", "A calculation may also rest on runs that weren't added for it."]}}